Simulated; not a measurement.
{"formula": "CsAuCl3", "space_group": "I4/mmm", "property": "relaxed structure and ground state", "method": {"name": "r²SCAN", "program": "ABINIT 10.8.3", "in_general": "The crystal is relaxed with density functional theory in ABINIT, a plane-wave PAW code, using r²SCAN, a meta-GGA functional, with spin. DFT starts from a learned potential's guess (PET-MAD or PET-OMat) where that lies near the starting structure, and from the starting structure too where the guess goes far. A few collinear magnetic orders are tried wherever a moment survives, and the relaxation keeps the starting symmetry unless such an order lowers it. All this is at 0 K, for perfectly ordered crystals, without zero-point energy, spin–orbit coupling, a Hubbard U or long-range dispersion forces. ABINIT's PAW files are the JTH set, which was made with PBE."}, "structure": {"cell": {"a": 7.451, "c": 10.981}, "sites": [["Cs", "4d", 0, 0.5, 0.25], ["Au", "2a", 0, 0, 0], ["Au", "2b", 0, 0, 0.5], ["Cl", "4e", 0, 0, 0.211], ["Cl", "8h", 0.277, 0.277, 0]], "relaxed_in": "r²SCAN", "starting_structure": "a measured one from the Crystallography Open Database", "before_relaxation": {"space_group": "I4/mmm", "cell": {"a": 7.49, "c": 10.87}, "sites": [["Cs", "4d", 0, 0.5, 0.25], ["Au", "2a", 0, 0, 0], ["Au", "2b", 0, 0, 0.5], ["Cl", "4e", 0, 0, 0.212], ["Cl", "8h", 0.272, 0.272, 0]]}}, "values": {"volume_Å3_per_atom": 30.48, "density_g_per_cm3": 4.75, "formation_energy_eV_per_atom": -1.257, "band_gap_eV": 0.68, "least_direct_gap_eV": 0.71, "magnetic_order": "none"}, "measured": ["Measured at an unlisted temperature: a = 7.490 Å and c = 10.870 Å (Elliott and Pauling, Journal of the American Chemical Society, 1938; COD 1010201). Cells that old were often given in kX units, and so may be 0.2% too short. The relaxed volume is the same. In the measured cell, the relaxed fractional coordinates put every atom within 0.06 Å of its measured place."], "notes_on_the_results": {"notes": ["Relaxed CsAuCl₃: space group I4/mmm, 10 atoms in the primitive cell, 30.48 Å³ per atom, 4.75 g/cm³", "Neighbours: Cs has 12 Cl (4 at 3.75 and 8 at 3.82 Å) [CsCl₁₂ cuboctahedron]. Au1 has 6 Cl (2 at 2.32 and 4 at 2.92 Å, the nearest two 180° apart). Au2 has 6 Cl (4 at 2.35 and 2 at 3.17 Å) [AuCl₄ square]. Cl1 has 2 Au at 2.32 and 3.17 Å (180° apart) and 4 Cs at 3.75 Å. Cl2 has 2 Au at 2.35 and 2.92 Å (180° apart) and 4 Cs at 3.82 Å.", "Formation energy: −1.257 eV per atom, from bcc Cs (space group Im-3m), fcc Au (space group Fm-3m) and Cl₂ molecules.", "Magnetism: no moments survive from a start with parallel spins.", "Band gap (r²SCAN): 0.68 eV, indirect, from a point near k = (0.41, 0, 0) to a point near k = (0.5, 0, 0.07). At their nearest, the two edges' k-points lie 0.09 Å⁻¹ apart. The least direct gap is 0.71 eV, at a point near k = (0.46, 0, 0.04). Here k is in the reciprocal axes of the conventional cell."]}, "run_times": {"this_calculation": ["ABINIT, r²SCAN single point, 3 runs (10 atoms): from 2.6 min (16 k-points, spin-polarised, light settings) to 2.9 min (75 k-points) on 16 vCPUs (AMD EPYC), summing to 8.3 min.", "The learned potential PET-OMat, finite-difference Hessian to precondition DFT's relaxation (10 atoms): 12 s on 4 vCPUs (Intel Xeon).", "ABINIT, r²SCAN relaxation (10 atoms, 75 k-points, 3 steps): 8.9 min on 16 vCPUs (AMD EPYC).", "ABINIT, r²SCAN single point with band energies (10 atoms, 75 k-points, bands at 121 k-points): 8.3 min on 16 vCPUs (AMD EPYC).", "Together these used 6.8 vCPU-hours."]}}